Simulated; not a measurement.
{"formula": "MgNiGa4", "space_group": "Cmcm", "property": "electric field gradients and quadrupole couplings", "method": {"name": "r²SCAN", "program": "our DFT code", "known_error": "In our tests on 74 crystals, 83 quadrupole couplings of various elements lay typically 10% from the measured ones, and within 25% four times in five, though small ones can be far off."}, "notes": ["The gradients are for atoms at rest. Vzz is the tensor's principal value of largest size. A coupling is the size of eQVzz/h, for the isotope's tabulated quadrupole moment Q (Stone, IAEA, INDC(NDS)-0833, 2021). A site's number counts its element's sites in the structure's order.", "The gradient at Ni is less sure than the known error says. In our repeats of gradients over 0.3 × 10²¹ V/m² that passed our other checks, our DFT code's and VASP's sizes differed by over a quarter at 17 of 48 sites of Ni and 12 of 44 of Ir, against 4% of all others."], "caution": "Some of these results are doubtful; see the notes after them.", "structure": {"cell": {"a": 3.861, "b": 14.187, "c": 7.03}, "sites": [["Mg", "4c", 0, 0.3698, 0.25], ["Ni", "4c", 0, 0.7332, 0.25], ["Ga", "4a", 0, 0, 0], ["Ga", "4c", 0, 0.5655, 0.25], ["Ga", "8f", 0, 0.1844, 0.053]], "relaxed_in": "r²SCAN", "starting_structure": "a calculated one from the Alexandria database"}, "values": {"sites": {"Mg": {"Vzz_1e21_V_per_m2": 1.75, "asymmetry": 0.38, "isotope": "25Mg", "quadrupole_coupling_size_MHz": 8.42, "highest_NQR_line_MHz": 2.46}, "Ni": {"Vzz_1e21_V_per_m2": 0.94, "asymmetry": 0.06, "isotope": "61Ni", "quadrupole_coupling_size_MHz": 3.68, "highest_NQR_line_MHz": 1.84}, "Ga1": {"Vzz_1e21_V_per_m2": -7.04, "asymmetry": 0.57, "Vzz_axis": "towards a neighbouring Ga", "isotope": "69Ga", "quadrupole_coupling_size_MHz": 29.1, "highest_NQR_line_MHz": 15.3}, "Ga2": {"Vzz_1e21_V_per_m2": -9.37, "asymmetry": 0.28, "Vzz_axis": "along b (towards a neighbouring Ni)", "isotope": "69Ga", "quadrupole_coupling_size_MHz": 38.7, "highest_NQR_line_MHz": 19.6}, "Ga3": {"Vzz_1e21_V_per_m2": 4.04, "asymmetry": 0.92, "Vzz_axis": "along b (towards a neighbouring Ga)", "isotope": "69Ga", "quadrupole_coupling_size_MHz": 16.7, "highest_NQR_line_MHz": 9.46}}}, "ground_state": {"method": "r²SCAN", "program": "our DFT code", "energy_above_hull_meV_per_atom": 41, "magnetic_order": "none"}, "notes_on_the_results": {"notes": ["By Löwdin's projections, Ga1's p orbital along the axis of Vzz holds 0.78 electrons, and the two across it 0.70 each on average; Ga2's p orbital along the axis of Vzz holds 0.91 electrons, and the two across it 0.64 each on average; Ga3's p orbital along the axis of Vzz holds 0.75 electrons, and the two across it 0.85 each on average. These counts move charge from anions to cations, so they compare only between sites with like neighbours, and to about 0.03 electron. In our tests such counts followed large changes of a gradient, but not always those of about 10%.", "At Mg and Ni, a coarser mesh of k-points may change the gradient by up to a quarter, or by 0.04 × 10²¹ V/m² where it is small.", "Where the asymmetry is near 1, Vzz's sign and axis say little."]}, "run_times": {"this_property": ["Our DFT code, r²SCAN single point with electric field gradients, 2 runs (12 atoms): 15 s (540 k-points) and 23 s (1,120 k-points) on 16 vCPUs (AMD EPYC).", "Our DFT code, r²SCAN single point (12 atoms, 480 k-points): 17 s on 16 vCPUs (AMD EPYC).", "Together these used 15 vCPU-minutes."]}}